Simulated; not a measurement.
{"series": "The hops that limit the travel of guests between the sites in zircon-type ZrSiO4, at the charge 0", "what_changes": "the guest", "about": "These values are gathered from the members' own records, and the series may have further members that aren't given here. A pair of members is compared in the methods that have both. The methods disagree on it if two put it in opposite orders, each by more than any stated margin, and it's otherwise too close to tell if one is within that margin. Signs are counted likewise. A percentage is null where the mean size is within the margin. Agreement between methods doesn't show that they're right.", "quantities": [{"quantity": "the migration volume, in Å³", "methods_and_checks": ["Plane-wave PAW DFT, from supercells' stresses, with each method on its own lattice. This kind missed its check against measurements. The main methods missed five measured migration volumes, all small, by 93% of their mean size on average. Only one was in a host with a gap, germanium, where r²SCAN has the right sign but over twice the size. No saddle's anisotropy was checked. A migration volume can depend on the supercell's size, mostly in oxides and Ge. In r²SCAN a larger supercell changed 13 of 77 migration volumes by over 10% and 0.5 Å³, with a median of 19% among those. Ten of them were among the 32 in oxides, and two among the five in Ge."], "members": [{"member": "an interstitial Fe"}, {"member": "an interstitial Ge"}, {"member": "an interstitial He"}, {"member": "an interstitial Mn", "note": "In PBEsol the saddle's structure lies level with the lowest form or below it, so there the hop's values are only differences between these two structures."}, {"member": "an interstitial Ni", "DD-r²SCAN": 0.0}, {"member": "an interstitial Pd"}, {"member": "an interstitial Pt"}, {"member": "an interstitial Sn", "note": "In its lowest form the added Sn has taken a site of Zr, and the atom between the sites is the Zr that it ousted.", "r²SCAN": -2.9, "HSE06": -2.5, "PBEsol": -6.2}]}]}